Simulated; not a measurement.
{"material": "amorphous SiO₂/largely crystalline HfO₂ with an oxide layer of 75% Dy and 25% Rb", "family": "dipole layers between amorphous silica and largely crystalline hafnia", "design": {"dopant": "Rb", "codopant": "Dy", "share": 75}, "added_cations_1e14_per_cm2": {"Dy": 5.44, "Rb": 1.81}, "method": "Learned potentials made this structure. NEP89 quenched the two films, and PET-MAD relaxed them, and then, with every mass set to 25 u, melted the middle of the stack at 5000 K, held it at 3200 K for 4.5 ps, cooled it to 1400 K in 9 ps and then to 100 K, and relaxed it. r²SCAN in our DFT code at 500 eV (PAW, Γ point, dipole correction) then relaxed it for up to 12 steps, towards 0.12 eV/Å. Atoms tagged 0 stayed where the potentials put them, and those tagged 2 moved as one body. The undoped stacks' and crystalline oxides' values were calculated beforehand in our DFT code, with the same PAW files. A threshold shift is the vacuum step of a blank, which is the same stack with a layer of HfO₂, less this stack's. The learned potential is poor for open 4f shells, so it melted Y in place of Dy, and only the DFT relaxation tells the two apart. There Dy is trivalent, with its 4f electrons held in the core, so their levels are left out of the gap.", "check_against_measurements": "This method missed its check: for six elements, differences between mean shifts were 0.32 V off, where 0.25 was allowed and predicting no change gives 0.44. That supports a large change's direction, and not its size. The other quantities are unchecked. Measured with Dy alone, in other stacks: about −0.25 V from a 1 nm cap, of which an unknown share reached the interface (Van Elshocht et al., Journal of Vacuum Science and Technology B 27, 209, 2009). No measured shift was compared for Rb.", "limits": "There is no silicon channel, gate metal or fixed charge, and the layer was put at the interface by hand. The potentials have no explicit long-range electrostatics. PET-MAD's energies favour large dipoles more than r²SCAN's do, so it probably exaggerates differences between layers. The slab's free faces can set its gap. The melt's height is fixed by an assumed volume for each oxide, which the added thickness mostly repeats.", "note": "This is one small glass. Its step scatters from glass to glass by 0.6 to 1.2 V, depending on the layer, so only the mean of many is a prediction. A state's shares are as our DFT code divides it among the atoms, and another division would give other shares.", "caution": "Some of these results are doubtful; see the notes after them.", "zero_of_the_shifts": "The blank only adds HfO₂ to HfO₂, which should shift nothing, yet its vacuum step lies 0.26 ± 0.05 V from that of the stack with no layer, for an unknown cause. So the zero of these shifts is unsure by about that much, and those from the blank were mostly more negative than the measured ones.", "threshold_shift_of_all_cells_V": {"mean": -0.789, "standard_error": 0.092, "cells": 127, "mean_from_the_stack_with_no_layer": -0.521}, "r2SCAN": {"vacuum_step_hafnia_less_silica_eV": 0.378, "slab_gap_eV": 3.212, "highest_filled_state_shares": {"O": 0.93, "Si": 0.0, "Hf": 0.01, "Dy": 0.05, "Rb": 0.01}, "lowest_empty_state_shares": {"O": 0.68, "Si": 0.26, "Hf": 0.01, "Dy": 0.04, "Rb": 0.02}, "threshold_shift_V": -1.73, "largest_force_left_eV_per_angstrom": 2.376, "dopants": {"Dy": {"effective_coordination_number": 5.28, "oxygen_bond_angstrom": 2.231, "share_of_its_oxygens_on_Si": 0.17, "share_of_its_oxygens_on_Hf": 0.74}, "Rb": {"effective_coordination_number": 5.46, "oxygen_bond_angstrom": 2.878, "share_of_its_oxygens_on_Si": 0.27, "share_of_its_oxygens_on_Hf": 0.64}}, "Si_O_Si_bridges": 47, "oxygens_on_one_Si": 3, "O_O_bonds": 0}, "structure_from_the_learned_potentials": {"cell_angstrom": [10.5, 10.5, 29.0], "elements": "O O O O Si O O Si O Si O Si O O O O O Si Si O O Si Si Si O Si O O O Si O O O Si Si O O O Si O Si O O Si O Si O O Si O O O O O Si O O O O O O Si O Si Si O O O Si O O Si O O Hf O O O O O Hf O Hf Hf O O O Hf Hf O Hf Hf O O Hf Hf O O O O O O O O O Hf O O Hf Hf O O O O O O O Hf O O O Hf Hf Hf O Hf Hf O O O Hf O O O Hf O O O Hf O Hf O Hf O O O O Dy Dy Dy O Rb O Rb O Dy O O O Dy O Dy", "tags": "111010101100111010101010011111110101000001110000000000011001110011110001112212122212112122222111111122121221212212112121112111222212211221112122111111111111111111", "positions_angstrom": [[2.268, 5.795, 11.428], [7.721, 8.403, 9.536], [9.73, 2.553, 12.052], [5.884, 2.443, 5.45], [1.627, 1.55, 11.063], [0.564, 1.267, 5.365], [7.141, 1.873, 11.917], [8.22, 1.629, 8.25], [8.684, 6.05, 9.428], [3.635, 5.315, 10.58], [4.979, 0.571, 7.216], [3.121, 4.092, 7.633], [6.543, 9.762, 11.643], [0.45, 9.433, 9.613], [0.857, 8.075, 11.841], [8.508, 2.124, 5.211], [9.133, 9.484, 11.524], [9.2, 8.319, 5.828], [1.404, 8.328, 8.917], [8.0, 7.351, 5.222], [5.65, 0.905, 9.837], [5.835, 0.018, 8.469], [7.74, 8.731, 11.132], [1.862, 1.843, 8.728], [3.276, 1.653, 5.582], [4.294, 7.815, 9.026], [8.43, 2.154, 9.742], [3.223, 4.779, 9.114], [10.143, 5.748, 11.597], [0.936, 6.644, 11.068], [7.949, 4.358, 11.322], [0.864, 6.884, 9.486], [7.012, 6.582, 7.499], [8.543, 5.824, 11.022], [3.934, 6.487, 6.12], [2.906, 8.516, 9.492], [9.583, 1.3, 7.447], [5.411, 6.386, 5.426], [4.66, 1.943, 6.4], [0.157, 7.94, 5.178], [6.974, 6.236, 5.897], [1.103, 0.202, 11.794], [2.896, 1.469, 9.964], [8.368, 2.719, 11.258], [1.915, 0.639, 7.636], [9.534, 1.0, 5.844], [1.792, 3.168, 7.765], [2.84, 7.321, 5.261], [8.152, 7.243, 8.459], [7.395, 0.229, 8.062], [2.162, 9.77, 5.375], [4.149, 7.168, 7.562], [7.429, 4.682, 5.579], [3.195, 5.057, 6.345], [1.643, 8.293, 5.758], [4.664, 1.52, 12.234], [4.554, 6.648, 10.198], [9.048, 9.944, 5.576], [7.467, 2.858, 7.492], [7.826, 7.145, 11.726], [4.224, 4.156, 11.581], [5.971, 0.866, 11.425], [4.41, 3.12, 7.489], [1.981, 0.748, 5.99], [3.794, 2.892, 12.618], [0.639, 2.011, 9.83], [5.364, 9.008, 8.841], [2.152, 2.599, 12.218], [7.337, 3.072, 5.884], [9.196, 7.953, 7.43], [1.437, 8.235, 7.355], [0.216, 9.476, 11.229], [2.402, 0.8, 18.141], [0.497, 5.833, 19.961], [2.249, 0.487, 23.394], [0.497, 6.885, 23.818], [7.517, 5.874, 19.974], [2.253, 9.733, 21.81], [9.782, 0.085, 14.659], [5.75, 9.741, 21.806], [9.248, 0.488, 23.392], [5.75, 7.214, 22.007], [9.367, 10.037, 19.73], [5.749, 0.49, 23.39], [9.17, 6.017, 18.069], [9.769, 0.676, 17.586], [5.749, 1.964, 22.0], [7.364, 2.096, 18.226], [7.501, 8.327, 22.29], [7.5, 4.445, 23.763], [5.749, 5.74, 23.395], [0.501, 3.073, 22.292], [4.001, 4.444, 23.766], [0.556, 3.274, 19.858], [7.517, 7.363, 18.45], [0.719, 1.97, 18.222], [5.692, 3.275, 18.21], [2.711, 3.327, 17.921], [1.402, 5.038, 14.725], [9.355, 8.576, 18.367], [0.5, 4.443, 23.763], [9.25, 7.209, 21.997], [0.552, 8.579, 20.195], [7.503, 6.887, 23.817], [5.839, 8.62, 18.218], [7.5, 3.077, 22.289], [2.25, 7.206, 22.004], [7.62, 0.59, 19.549], [3.998, 8.325, 22.294], [9.168, 4.65, 19.652], [7.5, 9.695, 23.765], [0.498, 9.692, 23.76], [7.523, 3.325, 20.108], [2.25, 1.956, 22.002], [3.998, 0.607, 20.154], [3.908, 5.788, 19.474], [3.998, 6.886, 23.822], [5.738, 4.816, 19.597], [9.251, 1.959, 22.002], [0.192, 7.336, 16.321], [3.961, 3.346, 20.203], [2.222, 4.696, 19.558], [3.999, 3.076, 22.292], [2.728, 4.149, 15.91], [5.513, 0.696, 18.072], [2.308, 9.819, 19.686], [2.249, 5.736, 23.395], [5.749, 4.492, 21.808], [3.999, 1.636, 23.818], [4.001, 9.694, 23.767], [4.053, 1.971, 18.709], [7.498, 1.638, 23.815], [9.247, 9.736, 21.807], [9.045, 3.345, 17.938], [5.693, 9.887, 19.756], [9.25, 4.486, 21.806], [0.5, 1.634, 23.821], [7.343, 1.421, 16.327], [0.516, 7.254, 18.463], [2.172, 8.395, 18.201], [9.249, 5.739, 23.389], [4.407, 8.625, 15.906], [0.5, 8.322, 22.289], [2.252, 4.485, 21.81], [6.062, 6.033, 17.946], [1.56, 5.511, 17.696], [7.619, 8.253, 16.366], [0.29, 4.067, 13.151], [6.036, 9.771, 16.337], [9.571, 9.163, 16.198], [0.74, 2.894, 16.322], [6.415, 5.421, 15.175], [3.72, 3.282, 14.172], [2.326, 7.788, 14.493], [7.473, 8.6, 20.174], [9.3, 1.89, 15.509], [0.549, 0.597, 19.863], [4.03, 8.626, 20.167], [3.884, 5.615, 16.103], [4.085, 7.241, 17.622], [9.268, 4.057, 14.596], [10.224, 5.092, 16.32]]}, "structure_after_r2SCAN": {"cell_angstrom": [10.5, 10.5, 29.0], "elements": "O O O O Si O O Si O Si O Si O O O O O Si Si O O Si Si Si O Si O O O Si O O O Si Si O O O Si O Si O O Si O Si O O Si O O O O O Si O O O O O O Si O Si Si O O O Si O O Si O O Hf O O O O O Hf O Hf Hf O O O Hf Hf O Hf Hf O O Hf Hf O O O O O O O O O Hf O O Hf Hf O O O O O O O Hf O O O Hf Hf Hf O Hf Hf O O O Hf O O O Hf O O O Hf O Hf O Hf O O O O Dy Dy Dy O Rb O Rb O Dy O O O Dy O Dy", "tags": "111010101100111010101010011111110101000001110000000000011001110011110001112212122212112122222111111122121221212212112121112111222212211221112122111111111111111111", "positions_angstrom": [[2.355, 5.747, 11.324], [7.689, 8.362, 9.519], [9.796, 2.289, 12.152], [5.884, 2.443, 5.45], [2.102, 1.388, 11.002], [0.564, 1.267, 5.365], [7.232, 1.798, 11.897], [8.22, 1.629, 8.25], [8.706, 6.01, 9.363], [3.739, 5.322, 10.499], [4.979, 0.571, 7.216], [3.121, 4.092, 7.633], [6.608, 9.668, 11.617], [0.523, 9.458, 9.845], [0.919, 7.992, 11.949], [8.508, 2.124, 5.211], [9.165, 9.468, 11.426], [9.2, 8.319, 5.828], [1.403, 8.441, 8.95], [8.0, 7.351, 5.222], [5.754, 0.898, 9.816], [5.835, 0.018, 8.469], [7.834, 8.65, 11.113], [1.862, 1.843, 8.728], [3.276, 1.653, 5.582], [4.302, 7.844, 9.006], [8.552, 2.121, 9.733], [3.241, 4.819, 9.059], [10.27, 5.695, 11.426], [1.035, 6.674, 11.028], [8.126, 4.266, 11.29], [0.943, 6.944, 9.458], [7.012, 6.582, 7.499], [8.661, 5.755, 10.962], [3.934, 6.487, 6.12], [2.947, 8.584, 9.465], [9.583, 1.3, 7.447], [5.411, 6.386, 5.426], [4.66, 1.943, 6.4], [0.157, 7.94, 5.178], [6.974, 6.236, 5.897], [1.69, 0.063, 11.744], [3.146, 1.449, 9.728], [8.502, 2.614, 11.289], [1.915, 0.639, 7.636], [9.534, 1.0, 5.844], [1.792, 3.168, 7.765], [2.84, 7.321, 5.261], [8.152, 7.243, 8.459], [7.395, 0.229, 8.062], [2.162, 9.77, 5.375], [4.149, 7.168, 7.562], [7.429, 4.682, 5.579], [3.195, 5.057, 6.345], [1.643, 8.293, 5.758], [4.787, 1.353, 12.1], [4.613, 6.68, 10.158], [9.048, 9.944, 5.576], [7.467, 2.858, 7.492], [7.952, 7.064, 11.682], [4.448, 4.129, 11.358], [6.118, 0.749, 11.376], [4.41, 3.12, 7.489], [1.981, 0.748, 5.99], [4.165, 2.849, 12.417], [0.866, 1.994, 10.02], [5.388, 9.009, 8.802], [2.534, 2.52, 12.11], [7.337, 3.072, 5.884], [9.196, 7.953, 7.43], [1.437, 8.235, 7.355], [0.326, 9.524, 11.586], [3.222, 0.673, 17.209], [1.309, 5.698, 19.141], [3.07, 0.307, 22.504], [1.318, 6.705, 22.928], [8.288, 5.716, 19.135], [3.074, 9.553, 20.919], [10.467, -0.447, 13.34], [6.571, 9.561, 20.916], [10.069, 0.308, 22.502], [6.571, 7.034, 21.117], [10.152, 9.81, 18.919], [6.57, 0.31, 22.5], [9.957, 5.913, 17.32], [10.816, 0.509, 16.15], [6.57, 1.784, 21.11], [8.175, 2.007, 17.268], [8.322, 8.147, 21.4], [8.321, 4.265, 22.873], [6.57, 5.56, 22.504], [1.322, 2.893, 21.402], [4.822, 4.264, 22.876], [1.354, 3.104, 18.967], [8.326, 7.218, 17.59], [1.507, 1.836, 17.153], [6.505, 3.204, 17.233], [3.419, 3.184, 17.058], [1.962, 5.064, 13.979], [10.166, 8.47, 17.464], [1.32, 4.263, 22.873], [10.071, 7.029, 21.107], [1.368, 8.438, 19.328], [8.324, 6.707, 22.926], [6.728, 8.565, 17.35], [8.321, 2.897, 21.399], [3.07, 7.026, 21.113], [8.538, 0.454, 18.499], [4.819, 8.145, 21.403], [9.972, 4.484, 18.828], [8.321, 9.515, 22.874], [1.319, 9.512, 22.87], [8.299, 3.148, 19.199], [3.071, 1.776, 21.112], [4.807, 0.478, 19.207], [4.669, 5.623, 18.568], [4.818, 6.706, 22.932], [6.516, 4.677, 18.724], [10.072, 1.779, 21.112], [0.966, 7.168, 15.534], [4.802, 3.174, 19.292], [2.983, 4.526, 18.757], [4.82, 2.896, 21.401], [3.304, 4.347, 15.301], [6.393, 0.642, 17.184], [3.096, 9.708, 18.766], [3.07, 5.556, 22.505], [6.57, 4.312, 20.918], [4.82, 1.456, 22.928], [4.822, 9.514, 22.877], [4.847, 1.85, 17.763], [8.319, 1.458, 22.925], [10.068, 9.556, 20.916], [9.905, 3.214, 17.115], [6.511, 9.799, 18.878], [10.071, 4.306, 20.915], [1.32, 1.454, 22.931], [8.258, 1.335, 15.362], [1.304, 7.122, 17.613], [2.955, 8.27, 17.322], [10.07, 5.559, 22.499], [5.168, 8.756, 15.169], [1.321, 8.142, 21.399], [3.073, 4.305, 20.92], [6.849, 5.943, 17.1], [2.256, 5.333, 16.877], [8.432, 8.07, 15.521], [0.781, 4.004, 12.625], [6.926, 9.693, 15.485], [10.374, 8.94, 15.251], [1.424, 2.811, 15.258], [6.963, 4.403, 14.654], [4.432, 3.249, 13.91], [3.168, 7.823, 13.792], [8.309, 8.475, 19.305], [10.127, 1.535, 14.293], [1.258, 0.443, 18.763], [4.866, 8.494, 19.206], [4.539, 5.785, 15.275], [4.953, 7.259, 16.845], [9.715, 4.079, 13.991], [10.801, 4.91, 15.586]]}, "notes_on_the_results": {"known_limit": "Where our DFT code holds a lanthanide's 4f shell in the core, it uses pslibrary's PAW files with an added f projector. That projector was set by agreement with VASP, so a repeat in VASP isn't wholly independent. "}, "run_times": ["melt and quench of 2 cells with the learned potential PET-MAD, 64 runs (162 atoms): 2,013 to 7,165 s each on 4 vCPUs (AMD EPYC, Intel Xeon).", "r²SCAN relaxation in our DFT code, 127 runs (162 atoms): 134 to 1,082 s each on 16 vCPUs (AMD EPYC, Intel Xeon).", "HSE06 single point in our DFT code, 4 runs (162 atoms): 441 to 840 s each on 16 vCPUs (AMD EPYC, Intel Xeon)."]}